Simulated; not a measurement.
{"material": "amorphous SiO₂/largely crystalline HfO₂ with an oxide layer of 75% Mo and 25% V", "family": "dipole layers between amorphous silica and largely crystalline hafnia", "design": {"dopant": "V", "codopant": "Mo", "share": 75}, "added_cations_1e14_per_cm2": {"Mo": 5.44, "V": 1.81}, "method": "Learned potentials made this structure. NEP89 quenched the two films, and PET-MAD relaxed them, and then, with every mass set to 25 u, melted the middle of the stack at 5000 K, held it at 3200 K for 4.5 ps, cooled it to 1400 K in 9 ps and then to 100 K, and relaxed it. r²SCAN at 500 eV (PAW, Γ point, dipole correction) then relaxed it for up to 12 steps, towards 0.12 eV/Å. Atoms tagged 0 stayed where the potentials put them, and those tagged 2 moved as one body. The undoped stacks' and crystalline oxides' values were calculated beforehand in the DFT code, with the same PAW files. A threshold shift is the vacuum step of a blank, which is the same stack with a layer of HfO₂, less this stack's.", "check_against_measurements": "This method missed its check: for six elements, differences between mean shifts were 0.32 V off, where 0.25 was allowed and predicting no change gives 0.44. That supports a large change's direction, and not its size. The other quantities are unchecked. No measured shift was compared for Mo. No measured shift was compared for V.", "limits": "There is no silicon channel, gate metal or fixed charge, and the layer was put at the interface by hand. The potentials have no explicit long-range electrostatics. PET-MAD's energies favour large dipoles more than r²SCAN's do, so it probably exaggerates differences between layers. The slab's free faces can set its gap. The melt's height is fixed by an assumed volume for each oxide, which the added thickness mostly repeats.", "note": "This is one small glass. Its step scatters from glass to glass by 0.6 to 1.2 V, depending on the layer, so only the mean of many is a prediction. A state's shares are as the DFT code divides it among the atoms, and another division would give other shares.", "zero_of_the_shifts": "The blank only adds HfO₂ to HfO₂, which should shift nothing, yet its vacuum step lies 0.26 ± 0.05 V from that of the stack with no layer, for an unknown cause. So the zero of these shifts is unsure by about that much, and those from the blank were mostly more negative than the measured ones. This layer's mean shift is negative from the blank and positive from the stack with no layer, so the calculation doesn't show which way it moves a threshold.", "threshold_shift_of_all_cells_V": {"mean": -0.216, "standard_error": 0.086, "cells": 121, "mean_from_the_stack_with_no_layer": 0.033}, "r2SCAN": {"vacuum_step_hafnia_less_silica_eV": -0.55, "slab_gap_eV": 1.349, "highest_filled_state_shares": {"Si": 0.0, "O": 0.96, "Hf": 0.04, "Mo": 0.0, "V": 0.0}, "lowest_empty_state_shares": {"Si": 0.0, "O": 0.29, "Hf": 0.01, "Mo": 0.24, "V": 0.46}, "threshold_shift_V": -1.471, "largest_force_left_eV_per_angstrom": 0.082, "dopants": {"Mo": {"effective_coordination_number": 4.25, "oxygen_bond_angstrom": 1.816, "share_of_its_oxygens_on_Si": 0.15, "share_of_its_oxygens_on_Hf": 0.52}, "V": {"effective_coordination_number": 3.54, "oxygen_bond_angstrom": 1.733, "share_of_its_oxygens_on_Si": 0.0, "share_of_its_oxygens_on_Hf": 0.33}}, "Si_O_Si_bridges": 46, "oxygens_on_one_Si": 4, "O_O_bonds": 0}, "structure_from_the_learned_potentials": {"cell_angstrom": [10.5, 10.5, 31.0], "elements": "Si O Si O Si O Si Si O O O Si O Si O O O Si O O O O Si O Si O O O O Si O O O O O O Si Si Si Si Si O O O O O Si O O O O O O O O O Si O O O Si Si O O O Si O Si O O Si Si O O Hf Hf O O Hf O Hf O O O O Hf Hf O Hf O Hf O O Hf O O O O O Hf O Hf O O O O Hf O O O O Hf O O Hf O O Hf Hf O O Hf O Hf Hf O Hf O O O Hf O O O Hf O O O O O O Hf Hf O O O O O O O O O O Mo O O O O O Mo Mo O O O O V O Mo O Mo O O Mo O V", "tags": "0101000011111101111111011001100100101110100001111000001000010100110100101212211221211221122211122111212111112212111122111222121212212212221212221111111111111111111111111111111", "positions_angstrom": [[3.743, 9.258, 7.515], [5.61, 2.656, 11.188], [0.996, 9.025, 6.674], [5.477, 2.128, 13.858], [5.669, 6.847, 7.682], [3.729, 0.395, 7.729], [1.188, 6.043, 6.354], [9.689, 3.949, 6.123], [6.826, 6.688, 13.891], [1.663, 8.395, 12.775], [8.762, 2.434, 10.558], [8.713, 1.168, 9.548], [3.107, 6.332, 12.082], [3.546, 4.797, 11.841], [6.398, 7.084, 9.107], [2.161, 3.912, 11.973], [1.326, 0.413, 13.192], [8.72, 2.589, 12.179], [0.241, 4.513, 10.157], [8.11, 8.782, 12.577], [7.469, 3.46, 12.766], [8.226, 4.349, 19.738], [3.985, 4.706, 6.476], [8.606, 1.042, 12.745], [5.257, 9.663, 12.466], [5.349, 4.508, 5.55], [6.988, 3.467, 7.384], [8.742, 10.317, 10.46], [3.72, 10.047, 12.19], [10.188, 5.199, 8.789], [9.614, 4.097, 7.75], [1.361, 7.421, 10.373], [8.946, 6.193, 9.073], [3.477, 3.138, 6.714], [4.258, 7.61, 14.576], [4.702, 2.614, 8.796], [5.852, 3.176, 12.707], [0.609, 4.398, 11.744], [5.33, 3.622, 9.909], [4.295, 1.884, 7.412], [7.983, 10.271, 11.906], [2.595, 9.152, 6.366], [4.532, 5.652, 7.726], [8.241, 4.316, 5.418], [0.747, 9.041, 8.285], [4.122, 4.626, 10.341], [1.646, 7.014, 11.929], [7.592, 6.465, 11.352], [4.775, 4.419, 12.868], [8.18, 1.117, 6.38], [0.695, 7.567, 6.007], [9.844, 1.242, 8.389], [0.072, 10.287, 6.186], [0.232, 5.026, 5.537], [1.639, 9.975, 10.652], [2.716, 5.594, 5.951], [6.854, 4.629, 6.232], [5.634, 1.477, 6.599], [7.288, 1.22, 8.79], [1.483, 2.352, 15.661], [9.772, 1.103, 6.738], [7.07, 7.491, 12.482], [5.046, 8.304, 7.179], [3.22, 8.6, 8.908], [6.684, 4.567, 9.72], [7.44, 6.031, 9.793], [6.85, 6.189, 6.742], [1.723, 8.765, 9.545], [0.929, 5.877, 7.966], [10.278, 2.436, 5.939], [2.109, 9.855, 12.204], [7.044, 1.832, 7.294], [5.092, 5.392, 16.176], [3.158, 3.01, 23.57], [3.288, 9.929, 21.347], [1.909, 6.502, 25.156], [6.012, 4.757, 25.58], [3.053, 2.821, 20.166], [10.477, 10.076, 21.263], [0.762, 4.753, 25.582], [1.91, 3.004, 25.156], [9.41, 4.705, 21.996], [8.407, 3.004, 23.57], [4.138, 7.518, 17.222], [4.952, 4.718, 21.823], [9.821, 8.252, 24.052], [7.159, 3.005, 25.156], [7.817, 5.234, 17.182], [2.095, 6.603, 21.484], [0.765, 8.253, 25.576], [4.572, 8.256, 24.052], [5.686, 10.006, 23.766], [1.704, 8.646, 21.594], [1.437, 2.825, 21.338], [5.819, 6.496, 19.0], [0.764, 1.255, 25.579], [8.406, 6.508, 23.569], [4.359, 8.117, 21.868], [8.803, 0.375, 20.309], [4.078, 5.692, 18.119], [3.205, 4.758, 25.528], [8.974, 6.569, 21.345], [0.435, 6.501, 23.766], [2.639, 4.11, 17.553], [6.627, 7.942, 16.327], [1.718, 0.69, 21.193], [3.168, 9.159, 17.569], [6.931, 2.257, 20.774], [0.437, 3.005, 23.766], [3.156, 10.004, 23.568], [9.655, 8.334, 21.965], [9.822, 4.753, 24.053], [1.687, 4.733, 21.862], [10.442, 2.992, 20.098], [4.967, 2.863, 20.927], [5.128, 1.442, 19.127], [8.456, 1.258, 25.528], [1.908, 10.003, 25.153], [7.253, 0.722, 19.249], [10.055, 1.48, 22.065], [4.459, 1.155, 21.89], [9.822, 1.255, 24.052], [6.014, 1.255, 25.581], [7.158, 6.506, 25.155], [8.79, 2.906, 21.295], [3.206, 8.255, 25.526], [5.303, 6.551, 21.013], [3.206, 1.256, 25.521], [1.714, 9.95, 16.109], [8.453, 4.756, 25.524], [4.572, 4.756, 24.053], [1.071, 4.966, 15.511], [8.457, 8.255, 25.528], [8.406, 10.006, 23.57], [7.244, 7.744, 18.253], [5.685, 3.005, 23.767], [3.156, 6.505, 23.569], [6.014, 8.258, 25.579], [9.796, 2.956, 16.774], [0.433, 10.004, 23.766], [4.886, 3.991, 18.957], [4.574, 1.255, 24.05], [7.16, 10.005, 25.157], [5.685, 6.507, 23.765], [5.582, 9.961, 14.056], [7.81, 2.419, 17.997], [9.337, 7.961, 17.311], [6.382, 0.039, 11.685], [7.098, 7.035, 21.321], [10.469, 4.99, 17.908], [10.101, 3.385, 12.527], [2.633, 1.261, 17.967], [4.706, 10.236, 16.605], [3.909, 2.408, 18.146], [3.476, 9.49, 19.418], [1.612, 7.605, 17.772], [4.716, 2.358, 16.553], [9.927, 0.76, 15.334], [5.61, 8.125, 12.106], [0.029, 7.702, 18.601], [5.581, 6.879, 15.317], [0.16, 9.302, 19.314], [6.632, 9.346, 19.117], [0.455, 6.668, 20.238], [8.457, 0.082, 17.548], [1.0, 3.99, 16.727], [7.15, 1.302, 15.656], [1.175, 0.74, 15.042], [3.354, 0.874, 14.7], [8.779, 4.151, 18.065], [3.369, 6.296, 19.958], [8.751, 6.987, 19.365], [5.0, 0.828, 15.182], [0.525, 5.921, 12.35], [8.532, 1.389, 16.546]]}, "structure_after_r2SCAN": {"cell_angstrom": [10.5, 10.5, 31.0], "elements": "Si O Si O Si O Si Si O O O Si O Si O O O Si O O O O Si O Si O O O O Si O O O O O O Si Si Si Si Si O O O O O Si O O O O O O O O O Si O O O Si Si O O O Si O Si O O Si Si O O Hf Hf O O Hf O Hf O O O O Hf Hf O Hf O Hf O O Hf O O O O O Hf O Hf O O O O Hf O O O O Hf O O Hf O O Hf Hf O O Hf O Hf Hf O Hf O O O Hf O O O Hf O O O O O O Hf Hf O O O O O O O O O O Mo O O O O O Mo Mo O O O O V O Mo O Mo O O Mo O V", "tags": "0101000011111101111111011001100100101110100001111000001000010100110100101212211221211221122211122111212111112212111122111222121212212212221212221111111111111111111111111111111", "positions_angstrom": [[3.743, 9.258, 7.515], [5.637, 2.666, 11.181], [0.996, 9.025, 6.674], [5.649, 2.179, 13.852], [5.669, 6.847, 7.682], [3.729, 0.395, 7.729], [1.188, 6.043, 6.354], [9.689, 3.949, 6.123], [6.918, 6.72, 13.885], [1.727, 8.429, 12.765], [8.784, 2.457, 10.533], [8.718, 1.181, 9.542], [3.143, 6.36, 12.056], [3.58, 4.823, 11.833], [6.398, 7.084, 9.107], [2.196, 3.94, 11.965], [1.49, 0.471, 13.173], [8.762, 2.619, 12.152], [0.258, 4.536, 10.158], [8.173, 8.802, 12.556], [7.529, 3.534, 12.696], [8.556, 4.35, 19.716], [3.985, 4.706, 6.476], [8.638, 1.077, 12.728], [5.349, 9.678, 12.437], [5.349, 4.508, 5.55], [6.988, 3.467, 7.384], [8.805, 10.336, 10.45], [3.81, 10.045, 12.163], [10.188, 5.199, 8.789], [9.614, 4.097, 7.75], [1.361, 7.445, 10.38], [8.946, 6.193, 9.073], [3.477, 3.138, 6.714], [4.405, 7.682, 14.584], [4.702, 2.614, 8.796], [5.918, 3.225, 12.68], [0.647, 4.425, 11.741], [5.343, 3.626, 9.903], [4.295, 1.884, 7.412], [8.041, 10.29, 11.891], [2.595, 9.152, 6.366], [4.532, 5.652, 7.726], [8.241, 4.316, 5.418], [0.747, 9.041, 8.285], [4.142, 4.632, 10.331], [1.68, 7.041, 11.93], [7.629, 6.469, 11.342], [4.816, 4.442, 12.848], [8.18, 1.117, 6.38], [0.695, 7.567, 6.007], [9.844, 1.242, 8.389], [0.072, 10.287, 6.186], [0.232, 5.026, 5.537], [1.694, 10.001, 10.641], [2.716, 5.594, 5.951], [6.854, 4.629, 6.232], [5.634, 1.477, 6.599], [7.288, 1.22, 8.79], [1.774, 2.375, 15.694], [9.772, 1.103, 6.738], [7.138, 7.507, 12.476], [5.046, 8.304, 7.179], [3.22, 8.6, 8.908], [6.694, 4.571, 9.706], [7.446, 6.034, 9.792], [6.85, 6.189, 6.742], [1.729, 8.78, 9.547], [0.929, 5.877, 7.966], [10.278, 2.436, 5.939], [2.198, 9.875, 12.184], [7.044, 1.832, 7.294], [5.295, 5.386, 16.126], [3.556, 2.981, 23.496], [3.662, 9.902, 21.288], [2.307, 6.473, 25.083], [6.41, 4.728, 25.507], [3.404, 2.796, 20.117], [10.858, 10.05, 21.21], [1.161, 4.724, 25.509], [2.308, 2.976, 25.083], [9.781, 4.67, 21.921], [8.805, 2.975, 23.497], [4.463, 7.503, 17.182], [5.345, 4.694, 21.766], [10.219, 8.223, 23.979], [7.557, 2.976, 25.083], [8.095, 5.316, 17.174], [2.42, 6.573, 21.436], [1.163, 8.224, 25.503], [4.97, 8.228, 23.978], [6.084, 9.977, 23.693], [2.078, 8.621, 21.561], [1.778, 2.794, 21.287], [6.142, 6.475, 18.954], [1.162, 1.226, 25.506], [8.804, 6.479, 23.496], [4.766, 8.13, 21.803], [9.172, 0.402, 20.249], [4.406, 5.651, 18.101], [3.604, 4.729, 25.455], [9.329, 6.541, 21.291], [0.833, 6.472, 23.693], [2.914, 4.084, 17.567], [6.878, 7.964, 16.285], [2.092, 0.655, 21.112], [3.407, 9.106, 17.525], [7.281, 2.252, 20.7], [0.835, 2.976, 23.693], [3.554, 9.975, 23.495], [10.031, 8.301, 21.889], [10.22, 4.724, 23.98], [2.044, 4.697, 21.814], [10.808, 2.985, 20.027], [5.332, 2.854, 20.882], [5.451, 1.398, 19.052], [8.854, 1.229, 25.454], [2.306, 9.974, 25.08], [7.617, 0.706, 19.199], [10.452, 1.47, 21.993], [4.84, 1.126, 21.808], [10.22, 1.226, 23.979], [6.412, 1.226, 25.508], [7.556, 6.477, 25.082], [9.154, 2.87, 21.232], [3.604, 8.226, 25.453], [5.665, 6.542, 20.968], [3.604, 1.228, 25.448], [1.94, 9.991, 16.088], [8.851, 4.727, 25.451], [4.97, 4.727, 23.98], [1.405, 4.999, 15.514], [8.855, 8.226, 25.455], [8.804, 9.977, 23.498], [7.58, 7.7, 18.174], [6.084, 2.976, 23.694], [3.555, 6.476, 23.496], [6.413, 8.229, 25.506], [10.062, 3.047, 16.709], [0.831, 9.975, 23.693], [5.22, 3.958, 18.919], [4.972, 1.226, 23.977], [7.558, 9.976, 25.084], [6.083, 6.478, 23.692], [5.74, 9.999, 14.001], [8.117, 2.471, 17.967], [9.625, 7.998, 17.275], [6.448, 0.049, 11.617], [7.466, 7.035, 21.227], [10.764, 5.041, 17.891], [10.148, 3.398, 12.51], [2.906, 1.214, 18.003], [4.895, 10.222, 16.533], [4.181, 2.36, 18.158], [3.795, 9.424, 19.347], [1.909, 7.539, 17.694], [4.93, 2.347, 16.518], [10.161, 0.853, 15.289], [5.684, 8.137, 12.083], [0.335, 7.675, 18.546], [5.717, 6.94, 15.351], [0.536, 9.27, 19.269], [7.034, 9.325, 19.042], [0.793, 6.651, 20.178], [8.81, 0.147, 17.483], [1.29, 4.017, 16.723], [7.38, 1.329, 15.663], [1.418, 0.789, 15.03], [3.543, 0.91, 14.642], [9.068, 4.211, 18.03], [3.713, 6.274, 19.936], [9.101, 6.936, 19.288], [5.181, 0.862, 15.157], [0.566, 5.943, 12.36], [8.795, 1.457, 16.491]]}, "run_times": ["melt and quench of 2 cells with the learned potential PET-MAD, 64 runs (175 atoms): 3,344 to 6,126 s each on 4 vCPUs (AMD EPYC, Intel Xeon).", "r²SCAN relaxation, 128 runs (175 atoms): 108 to 1,922 s each on 16 vCPUs (AMD EPYC, Intel Xeon).", "HSE06 single point, 3 runs (175 atoms): 608 to 1,364 s each on 16 vCPUs (AMD EPYC, Intel Xeon)."]}